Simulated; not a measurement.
{"formula": "MgAgGa", "space_group": "P-6m2", "property": "Bader charges", "method": {"name": "r²SCAN, with Bader's analysis of the density", "program": "our DFT code", "known_error": "In our tests on over 100 crystals, our DFT code's and VASP's mean charges of an element differed by 0.01 e in the median, and by about 0.3 e at most, in perchlorates, where our DFT code's match a calculation with all the electrons."}, "notes": ["A Bader charge is not an oxidation state: in a salt it's usually smaller, and in an alloy it also counts how the atoms share the space.", "Our own script averages the atoms' charges, and gives any maximum of the density on a bond between two like atoms of a non-metal or metalloid to those atoms.", "Electrons between the atoms, as in an electride, count as an atom's unless the density has a maximum there."], "structure": {"cell": {"a": 4.504, "c": 3.079}, "sites": [["Mg", "1a", 0, 0, 0], ["Ag", "1d", "1/3", "2/3", 0.5], ["Ga", "1f", "2/3", "1/3", 0.5]], "relaxed_in": "r²SCAN", "starting_structure": "a calculated one from the Alexandria database"}, "values": {"mean_charges_e": {"Mg": 1.59, "Ag": -0.97, "Ga": -0.62}, "mean_basin_volumes_Å3": {"Mg": 6.4, "Ag": 24.9, "Ga": 22.8}}, "ground_state": {"method": "r²SCAN", "program": "our DFT code", "energy_above_hull_meV_per_atom": 18, "magnetic_order": "none"}, "notes_on_the_results": {"notes": ["The remaining notes are on the crystal's structure and ground state.", "The crystal lies 18 meV per atom above another structure of this formula, one built by analogy with a form of MgAuGa, in space group P-62m."]}, "run_times": {"this_property": ["Our DFT code, r²SCAN single point with Bader charges (3 atoms, 4,950 k-points): 32 s on 4 vCPUs (Intel Xeon)."]}}